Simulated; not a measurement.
{"formula": "Ca2CuP2", "space_group": "C2/m", "property": "orbital make-up of the electronic states", "method": {"name": "r²SCAN, with Löwdin's projections of the states", "program": "our DFT code", "known_error": "In our tests on 61 crystals, our DFT code and VASP agreed within 0.05 eV on a centre and 1 point on a share nine times in ten, but another choice of orbitals often changes a share by 10 to 60% of itself, and typically moves a centre by 0.1 eV, or by 0.3 for an early metal's d and 0.7 for a metal's p."}, "notes": ["Our DFT code projects the states on free atoms' orbitals, made orthogonal by Löwdin's method, and our own script averages over energy, so counts and shares are approximate.", "A shell's centre is the mean energy of the middle 80% of its filled states, over all its element's atoms, and its marks are the means around their 10% and 90% points. Its count includes its share of the bonds, so a formally empty shell has one too.", "Energies are from the Fermi level, and states are counted down to −12 eV, or −17 for P 3p. A shell may have gaps between its marks, so its centre is a mean and needn't be a level. Weight in a distant band can pull a mark far out, and the centre too.", "Densities of states are of both spins, and are converged to about 5%, except beside narrow peaks and in dips. Those at the Fermi level are averaged over about 0.1 eV, so beside a steep edge they take in its tail.", "The rest of the states lies in shells that aren't named, such as most elements' outer s, or in no orbital, as between the atoms. Most metals' empty p shells aren't projected on, so their neighbours' counts and shares take in part of that weight.", "The empty d shell of Ca is projected on for the shares, and not for the counts.", "The d shell of Ca is wide enough to take in part of the neighbours' states, so its weight at the Fermi level can be too high."], "values": {"filled_shells": {"Cu 3d": {"electrons_per_atom": 9.8, "centre_eV": -4.05, "lower_mark_eV": -5.0, "upper_mark_eV": -2.7}, "P 3p": {"electrons_per_atom": 4.6, "centre_eV": -3.36, "lower_mark_eV": -6.0, "upper_mark_eV": -1.4}}, "states_at_the_fermi_level_per_eV_per_atom": 0.073, "mean_states_per_eV_per_atom_in_ranges_from_the_fermi_level": {"−1.5 to 0 eV": 0.22, "−0.3 to 0 eV": 0.032, "0 to 0.3 eV": 0.23, "0 to 1.5 eV": 0.38}, "shares_at_the_fermi_level_percent": {"Ca 3d": 52, "P 3p": 17, "Cu 3d": 3, "the rest": 28}, "states_at_the_fermi_level_per_eV_per_atom_of_its_element": {"Ca 3d": 0.095, "Cu 3d": 0.011, "P 3p": 0.031}}, "structure": {"cell": {"a": 10.676, "b": 3.998, "c": 10.08, "beta": 110.46}, "sites": [["Ca", "4i", 0.0903, 0, 0.4086], ["Ca", "4i", 0.3014, 0, 0.8518], ["Cu", "4i", 0.4245, 0, 0.1761], ["P", "4i", 0.0436, 0, 0.913], ["P", "4i", 0.3417, 0, 0.3561]], "relaxed_in": "r²SCAN", "starting_structure": "a calculated one from the Alexandria database"}, "ground_state": {"method": "r²SCAN", "program": "our DFT code", "energy_above_hull_meV_per_atom": 75, "magnetic_order": "none"}, "notes_on_the_results": {"notes": ["Within 1.5 eV of the Fermi level the density of states, per eV and atom and averaged over about 0.1 eV, is highest (0.62) at −1.45 eV. Within 1.5 eV of the Fermi level it is lowest (0.029) at −0.15 eV."]}, "run_times": {"this_property": ["Our DFT code, r²SCAN single point with density of states, 2 runs (10 atoms, 10×10×10 k-mesh, 18×18×18 k-mesh for the density of states): 69 to 78 s each on 16 vCPUs (AMD EPYC).", "Of these, the runs added for the analysis of the shells (methods run: r²SCAN) used 21 vCPU-minutes.", "Of these, the runs added for the analysis of the Fermi level (methods run: r²SCAN) used 18 vCPU-minutes.", "A calculation may also rest on runs that weren't added for it."]}}